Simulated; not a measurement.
{"formula": "Sc8C3N", "space_group": "R-3m", "property": "optical response and colour of a metal", "method": {"name": "r²SCAN", "program": "dft", "known_error": "In our tests on 21 metals, its reflectance near 633 nm missed the measured one by 4 percentage points in the median, but by 19 to 28 in copper, TiN and AuAl₂, and in an earlier test by 38 in VN."}, "notes": ["The spectrum is that of independent particles, without local fields or spin–orbit coupling. The free electrons' damping isn't calculated, but taken as 0.1 eV. The transitions between bands are smeared by 0.1 eV, and their lifetimes, which would smooth peaks and dips, are left out.", "A reflectance is a flat surface's at normal incidence, and the colour is that of its mirror reflection in daylight. They and ε are means over polarisations. The film is free-standing and has that mean ε, and the sunlight is AM1.5G. The sphere is far smaller than the wavelength, and a value for a range is a mean over photon energy. The dip is the lowest clear local minimum from 390 to 750 nm, and its place is only rough.", "The lowest plasmon is taken as the first energy at which ε₁ rises through zero with an ε₂ under 2, or under 5 if that zero is sharp. The strongest peak of energy loss can lie far higher. Over 8 eV ε₁ often grazes zero, so the plasmon can be many eV wide, and another zero could have counted. Its energy hasn't been tested against measurement."], "values": {"unscreened_plasma_energy_of_free_electrons_eV": 2.29, "least_unscreened_plasma_energy_over_polarisations_eV": 1.12, "polarisation_of_plasmon_and_onset": "across c", "lowest_plasmon_eV": 12.63, "interband_onset_eV": null, "reflectance_percent": {"450 nm": 29, "550 nm": 30, "633 nm": 41, "650 nm": 41}, "permittivity_at_633_nm": {"ε1": 1.8, "ε2": 9.8}, "dip_in_reflectance": {"wavelength_nm": 400, "reflectance_percent": 26}, "interband_ε2": {"0.5 eV": 31, "0.75 eV": 14, "1 eV": 12, "1.25 eV": 15, "1.5 eV": 18, "2 eV": 9.7, "3 eV": 5.9, "5 eV": 7.5}, "colour_CIELAB": {"L*": 63, "a*": 10, "b*": 5, "C*": 11}, "sunlight_absorbed_by_an_opaque_piece_percent": 59, "daylight_through_a_10_nm_film_percent": 51, "width_of_hyperbolic_range_eV": 0.0, "absorption_of_a_small_sphere_in_water_um2_per_um3": {"400 to 700 nm": 20, "700 to 1350 nm": 7.6}, "mean_interband_ε2_from_800_to_2500_nm": 17}, "structure": {"cell": {"a": 6.607, "c": 16.362}, "sites": [["Sc", "6c", 0, 0, 0.243], ["Sc", "18h", 0.1661, 0.8339, 0.575], ["C", "9d", 0.5, 0, 0.5], ["N", "3b", 0, 0, 0.5]], "relaxed_in": "r²SCAN", "starting_structure": "a calculated one from the Alexandria database"}, "ground_state": {"method": "r²SCAN", "program": "dft", "energy_above_hull_meV_per_atom": 0, "magnetic_order": "none"}, "notes_on_the_results": {"notes": ["The free electrons' plasma energy is 2.29 eV (2.7 across c and 1.1 along c). The plasmon is given for light polarised across c, where the crystal conducts best. That polarisation's ε₁ first rises through zero at 0.88 eV, but with an ε₂ of 14 that is too damped to count as a plasmon. The lowest zero that is sharp, or has little loss, is the plasmon at 12.63 eV.", "Up to 8 eV, the mean ε₂ of the transitions between bands has local peaks of 30 at 0.5 eV, 18 at 1.4 eV, 8.7 at 4.6 eV and 7.7 at 6.7 eV. For light polarised across c, the ε₂ of the transitions between bands is already over 1 at 0.3 eV, the lowest energy that is looked at, so no onset is given. A clear window, in which it stays under 1 just above the plasmon, is looked for only where the plasmon lies under 5 eV.", "At 633 nm, by axis, ε is −0.61 + 7.3i across c and 6.5 + 15i along c. Depending on the polarisation, it reflects 39% across c and 44% along c, a contrast of 5 points.", "Between 0.5 and 5 eV, a small sphere of it in water absorbs with its most prominent peak at 2.16 eV, where its cross-section for each volume is 22 μm² per μm³ and ε is 1.1 + 5.6i for the polarisation that absorbs most. By 5 eV that cross-section has risen further, to 48. The sphere's plasmon needs ε₁ near −3.5 and a small ε₂.", "From 0.3 eV, the lowest energy that is looked at, to 0.88 eV, ε₁ is negative for one polarisation and positive for another, and that is the widest of several such stretches. But to count as hyperbolic it has to be larger in size than ε₂ in both, and no such range is 0.05 eV wide. Within that stretch it comes nearest at 0.72 eV, where ε is −12 + 19i across c and 13 + 13i along c."]}, "run_times": {"this_property": ["r²SCAN single point with independent-particle optics (12 atoms, 7×7×7 k-mesh, 102 empty bands): 32 min on 4 vCPUs (AMD EPYC)."]}}